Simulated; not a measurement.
{"formula": "PtS", "space_group": "P4_2/mmc", "property": "Seebeck coefficient against doping and temperature", "of": {"carriers": "electrons"}, "method": {"name": "Boltzmann equation at a constant relaxation time, on r²SCAN's bands with spin–orbit coupling", "program": "The DFT code and BoltzTraP2 26.3.1", "known_error": "In our tests on 18 doped crystals with gaps under 1 eV in r²SCAN, it missed 76 measured coefficients by 24 μV/K in the median, and nine in ten by under 100."}, "notes": ["BoltzTraP2 interpolated the bands from 346 k-points that symmetry leaves distinct, and misses further points near the edges by about 1 meV.", "Each mass is that of one parabolic band with as many electrons and the same conductivity or Seebeck coefficient. Those are of the electrons alone, and count the undoped crystal's own among them.", "The values without an axis are for grains of all orientations side by side.", "While one sign of carrier conducts, the coefficient depends on how the relaxation time changes with energy, and not on its length. The second set of values has scattering in proportion to the density of states, which in doped crystals missed measurements by more, nearly always falling short, and sometimes had the wrong sign.", "The highest power factor is sought among the dopings of 10¹⁷ to 10²¹ per cm³ that give the coefficient the carriers' own sign, and leave the Fermi level within 0.5 eV of the gap.", "Doping only moves the Fermi level in the static crystal's bands, which is crude at 10²¹ per cm³. Phonon drag and polarons are left out, and whether the crystal can be so doped or so heated isn't calculated."], "caution": "Some of these results are doubtful; see the notes after them.", "structure": {"cell": {"a": 3.495, "c": 6.112}, "sites": [["Pt", "2c", 0, 0.5, 0], ["S", "2e", 0, 0, 0.25]], "relaxed_in": "r²SCAN", "starting_structure": "a measured one from the Crystallography Open Database"}, "values": {"net_doping_per_cm3": [1e+18, 1e+19, 1e+20, 1e+21], "seebeck_coefficient_microvolt_per_K": {"300 K": [-577, -380, -192, -52], "600 K": [-642, -466, -270, -97], "900 K": [-206, -454, -316, -133]}, "seebeck_coefficient_with_scattering_by_density_of_states_microvolt_per_K": {"300 K": [-510, -316, -148, -34], "600 K": [-580, -414, -224, -66], "900 K": [-203, -409, -268, -92]}, "seebeck_coefficient_by_axis_microvolt_per_K": {"a": {"300 K": [-575, -378, -191, -52], "600 K": [-625, -465, -270, -98], "900 K": [-43, -417, -316, -134]}, "c": {"300 K": [-580, -383, -194, -51], "600 K": [-659, -467, -270, -97], "900 K": [-493, -496, -316, -133]}}, "conductivity_over_relaxation_time_1e18_per_ohm_m_s": {"300 K": [0.032, 0.32, 3.6, 45], "600 K": [0.04, 0.39, 4.0, 44], "900 K": [0.2, 0.46, 4.2, 43]}, "conductivity_over_relaxation_time_by_axis_1e18_per_ohm_m_s": {"a": {"300 K": [0.025, 0.25, 2.8, 34], "600 K": [0.031, 0.3, 3.1, 34], "900 K": [0.19, 0.37, 3.2, 34]}, "c": {"300 K": [0.045, 0.46, 5.2, 65], "600 K": [0.057, 0.56, 5.8, 64], "900 K": [0.22, 0.65, 6.0, 62]}}, "undoped_seebeck_coefficient_microvolt_per_K": {"600 K": -96, "900 K": -118}, "undoped_seebeck_coefficient_with_scattering_by_density_of_states_microvolt_per_K": {"600 K": 47, "900 K": -130}, "undoped_seebeck_coefficient_by_axis_microvolt_per_K": {"a": {"600 K": 136, "900 K": 55}, "c": {"600 K": -621, "900 K": -466}}, "undoped_conductivity_over_relaxation_time_1e18_per_ohm_m_s": {"600 K": 0.009, "900 K": 0.19}, "undoped_conductivity_over_relaxation_time_by_axis_1e18_per_ohm_m_s": {"a": {"600 K": 0.0094, "900 K": 0.19}, "c": {"600 K": 0.0083, "900 K": 0.19}}, "undoped_carriers_of_each_sign_per_cm3": {"600 K": 1.3e+17, "900 K": 2.8e+18}, "fermi_level_above_the_conduction_band_bottom_eV": {"300 K": [-0.1, -0.03, 0.04, 0.23], "600 K": [-0.25, -0.13, 0.0, 0.22], "900 K": [-0.33, -0.24, -0.06, 0.2]}, "conductivity_mass_in_electron_masses": {"300 K": [0.89, 0.87, 0.78, 0.63], "600 K": [0.73, 0.73, 0.7, 0.64], "900 K": [0.69, 0.68, 0.68, 0.65]}, "seebeck_mass_in_electron_masses": {"300 K": [1.9, 1.9, 1.9, 1.8], "600 K": [1.9, 1.9, 1.9, 1.7], "900 K": [1.8, 1.8, 1.8, 1.7]}, "highest_power_factor_over_relaxation_time_1e10_W_per_m_K2_s": {"300 K": 16, "600 K": 44, "900 K": 77}, "doping_at_that_power_factor_per_cm3": {"300 K": 3e+20, "600 K": 6e+20, "900 K": 9e+20}, "seebeck_coefficient_at_that_power_factor_microvolt_per_K": {"300 K": -119, "600 K": -132, "900 K": -141}, "gap_of_these_bands_eV": 0.7}, "ground_state": {"method": "r²SCAN", "program": "dft", "energy_above_hull_meV_per_atom": 0, "magnetic_order": "none"}, "notes_on_the_results": {"notes": ["The undoped crystal's own electrons and holes change the coefficient by 10 μV/K or more up to 10¹⁸ per cm³ at 600 K and up to 10¹⁹ at 900 K, and the second set's often at heavier doping and lower temperature too. Those values hang on the gap, and on giving electrons and holes the same relaxation time. r²SCAN usually makes a gap too narrow. HSE06 gives these bands a gap of 1.48 eV.", "The bands have a gap of 0.70 eV, against a gap of 0.79 eV without spin–orbit coupling.", "Within 0.3 eV of their bottom, the conduction bands have minima at M (one valley) and at a point near k = (0.26, 0, 0.5) (4 valleys, 0.04 eV higher). Here k is in the reciprocal axes of the conventional cell. Valleys with a barrier of under 15 meV between them count as one.", "The undoped values hang on the gap, and the coefficient above all on the assumption that electrons and holes have the same relaxation time. At 600 K the two sets disagree even in its sign, so the bands alone don't settle it. At 300 K the gap is too wide for the sums to give them.", "The remaining notes are on the crystal's structure and ground state.", "Learned potentials relaxed some other structures of this formula and put them higher, and DFT didn't calculate them, so one may still be lower.", "At its size, the gap in r²SCAN is typically 20 to 40% too narrow, by our tests, and can be under half the real one."]}, "run_times": {"this_property": ["r²SCAN+SOC single point with band energies (4 atoms, 294 k-points, bands at 60 k-points): 16 s on 4 vCPUs (AMD EPYC).", "r²SCAN+SOC single point with band energies, 2 runs (4 atoms, 294 k-points): 12 s (bands at 138 k-points) and 18 s (bands at 176 k-points) on 16 vCPUs (AMD EPYC).", "BoltzTraP2, band interpolation and Boltzmann transport (4 atoms, 4 bands, 346 irreducible k-points): 6 s on 4 vCPUs (AMD EPYC).", "BoltzTraP2, band interpolation and search for valleys (4 atoms, 4 bands, 346 irreducible k-points): 4 s on 4 vCPUs (AMD EPYC).", "Together these used 9.7 vCPU-minutes."]}}